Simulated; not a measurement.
{"formula": "Nd2O2Se", "space_group": "P-3m1", "property": "electronic permittivity and Born charges", "method": {"name": "HSE06 perturbation theory, with the ions held, on the structure from r²SCAN", "program": "our DFT code", "known_error": "In our tests of HSE06 on 19 crystals without moments, the electronic permittivity was typically 2% from the measured one, and at worst 35% too low, but no tested crystal had 4f in the core."}, "notes": ["The indices and the reflectance, at normal incidence, hold well below the gap and above the vibrations, and the polarisability is by Clausius and Mossotti's relation. A single permittivity is a mean over directions, and the single index and the reflectance follow from the mean electronic permittivity. The principal indices are listed lowest first, and the birefringence is their spread.", "Tensors have x along a and y in the plane of a and b, and a Born tensor is that of the atom at its site's listed position, with a row for each direction of the field.", "The structure's stability wasn't tested in HSE06.", "The remaining notes are on the crystal's structure and ground state.", "Nd is calculated as trivalent, with its 4f electrons held in the core, so their moment and levels are left out. Its PAW file is pslibrary's, regenerated with an added f projector that was set by agreement with VASP.", "The gap in r²SCAN is usually too narrow, but the 4f levels that are left out, above all Pr's and Tb's, can really lie inside a wide gap, and make the real one narrower still."], "caution": "The crystal's structure or ground state is in some doubt; see the notes after the results.", "structure": {"cell": {"a": 4.005, "c": 7.042}, "sites": [["Nd", "2d", "1/3", "2/3", 0.2885], ["O", "2d", "1/3", "2/3", 0.6255], ["Se", "1a", 0, 0, 0]], "relaxed_in": "r²SCAN", "starting_structure": "a measured one from the Crystallography Open Database"}, "values": {"electronic_permittivity": 4.98, "refractive_index": 2.23, "principal_refractive_indices": [2.228, 2.228, 2.238], "birefringence": 0.01, "reflectance_below_the_gap": 0.145, "electronic_polarisability_Å3_per_formula_unit": 13.3, "electronic_permittivity_tensor": [[4.96, 0, 0], [0, 4.96, 0], [0, 0, 5.01]], "born_charges_e": [{"site": "Nd", "mean": 3.92, "tensor": [[3.8, 0, 0], [0, 3.8, 0], [0, 0, 4.16]]}, {"site": "O", "mean": -2.81, "tensor": [[-2.72, 0, 0], [0, -2.72, 0], [0, 0, -2.97]]}, {"site": "Se", "mean": -2.22, "tensor": [[-2.14, 0, 0], [0, -2.14, 0], [0, 0, -2.37]]}]}, "ground_state": {"method": "r²SCAN", "program": "our DFT code", "energy_above_hull_meV_per_atom": 0, "magnetic_order_without_4f_moments": "none"}, "notes_on_the_results": {"notes": ["The field's first k-mesh was too coarse, so HSE06's response is from a finer one.", "The remaining notes are on the crystal's structure and ground state.", "Learned potentials relaxed some other structures of this formula and put them higher, and DFT didn't calculate them, so one may still be lower."]}, "run_times": {"this_property": ["Our DFT code, HSE06 single point (5 atoms, 36 k-points): 22 s on 16 vCPUs (Intel Xeon).", "Our DFT code, HSE06 DFPT permittivity and Born charges with their ground state, 2 runs (5 atoms): 45 s (36 k-points) and 4.8 min (144 k-points, 144-point k-mesh for the field's response in a reduced basis, 600-point k-mesh for the sum of the electric susceptibility, 18-point k-mesh for the exact exchange in that response) on 16 vCPUs.", "Together these used 94 vCPU-minutes."]}}